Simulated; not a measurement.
{"series": "A free film of polar orthorhombic (Pca2₁) ZrO2 with (101) faces, 8 layers of cations thick, bare", "what_changes": "the strain", "about": "These values are gathered from the members' own records, and the series may have further members that aren't given here. A pair of members is compared in the methods that have both. The methods disagree on it if two put it in opposite orders, each by more than any stated margin, and it's otherwise too close to tell if one is within that margin. Signs are counted likewise. A percentage is null where the mean size is within the margin. Agreement between methods doesn't show that they're right.", "quantities": [{"quantity": "the film's energy over the compound's usual crystal, in meV per cation", "methods_and_checks": ["Single points, in VASP unless another code is named, on r²SCAN+rVV10 structures that the learned potential PET-MAD searched, at 0 K with static nuclei. One-shot HSE06 is HSE06's energy and levels on r²SCAN+rVV10's orbitals, without self-consistency. r²SCAN+rVV10's bare surface energies, as means over Wulff shapes, against 17 measured on oxides, nearly all by calorimetry on powders: 28% off on average (our mark is 25%), and 7 are too large in size; the changes between them are 79% off (mark 50%), and 37 of 49 go the right way. This missed our marks. The measurements disagree too: monoclinic ZrO2 has 3.45 J/m² by its heat of solution (Radha et al., 2009), and 1.93 by that of adsorbing water (Drazin and Castro, 2015). r²SCAN+rVV10's shifts of the outer atoms, against 18 from diffraction on TiO2, Al2O3, MgO and ZnO: 64% off on average (our mark is 40%), and 12 are too large in size; 16 of 18 have the right sign. This missed our marks. A search with twice the effort, from another seed, found a lower form, by over 0.02 J/m², in 0 of 40 bare films that keep their phase. The largest gain was 0.00 J/m², or 0% of their mean surface energy. The records give the forms so found, but a film with no such start may have missed as much."], "members": [{"member": "at -3% biaxial strain", "note": "It has left its phase, as it was cut.", "r²SCAN+rVV10": 646.5, "r²SCAN": 591.5, "PBEsol": 560.3, "LDA": 611.3, "one-shot HSE06": 561.2, "HSE06": 560.6}, {"member": "at -1.5% biaxial strain", "note": "A film that we count as having left this phase is 0.17 J/m² lower in r²SCAN+rVV10. Its faces have over 11 μC/cm² of uncancelled charge. Any faces with which it leaves its phase are passed over, so its faces needn't be those that it has at other thicknesses.", "r²SCAN+rVV10": 663.4, "r²SCAN": 613.7, "PBEsol": 574.4, "LDA": 617.5, "one-shot HSE06": 587.6, "HSE06": 587.3}, {"member": "at its crystal's own lattice", "note": "A film that we count as having left this phase is 0.24 J/m² lower in r²SCAN+rVV10. Its faces have over 11 μC/cm² of uncancelled charge. Any faces with which it leaves its phase are passed over, so its faces needn't be those that it has at other thicknesses.", "r²SCAN+rVV10": 654.8, "r²SCAN": 600.0, "PBEsol": 568.3, "LDA": 625.3, "one-shot HSE06": 577.4, "HSE06": 577.1}, {"member": "at +1.5% biaxial strain", "note": "A film that we count as having left this phase is 0.24 J/m² lower in r²SCAN+rVV10. Its faces have over 11 μC/cm² of uncancelled charge. Any faces with which it leaves its phase are passed over, so its faces needn't be those that it has at other thicknesses.", "r²SCAN+rVV10": 666.4, "r²SCAN": 607.8, "PBEsol": 577.8, "LDA": 643.3, "one-shot HSE06": 588.6, "HSE06": 588.0}, {"member": "at +3% biaxial strain", "note": "A film that we count as having left this phase is 0.12 J/m² lower in r²SCAN+rVV10. Its faces have over 11 μC/cm² of uncancelled charge. Any faces with which it leaves its phase are passed over, so its faces needn't be those that it has at other thicknesses. It may be partway to the tetragonal (P4₂/nmc) phase, whose crystal, turned and evenly strained, fits its middle better than its own does: the atoms are a root-mean-square 0.27 Å off, against 0.38.", "r²SCAN+rVV10": 672.7, "r²SCAN": 608.7, "PBEsol": 584.7, "LDA": 658.9, "one-shot HSE06": 589.0, "HSE06": 588.3}, {"member": "with its lattice free", "note": "It has left its phase, as it was cut, and its middle fits the polar orthorhombic (Pca2₁) crystal.", "r²SCAN+rVV10": 577.0, "r²SCAN": 524.0, "PBEsol": 492.0, "LDA": 539.6, "one-shot HSE06": 502.5, "HSE06": 502.2}], "agreement": {"margin": 3.0, "all methods": {"on_each_member's_sign": {"agree": 6, "disagree": 0}, "on_each_pair's_order": {"agree": 11, "disagree": 3, "too_close_to_tell": 1}}, "r²SCAN against r²SCAN+rVV10": {"on_each_member's_sign": {"agree": 6, "disagree": 0}, "on_each_pair's_order": {"agree": 12, "disagree": 1, "too_close_to_tell": 2}, "mean_difference": -55.8, "mean_absolute_difference_as_percent_of_the_mean_size": 8.6, "mean_absolute_difference_in_changes_between_members_as_percent_of_their_mean_size": 16.2}, "PBEsol against r²SCAN+rVV10": {"on_each_member's_sign": {"agree": 6, "disagree": 0}, "on_each_pair's_order": {"agree": 14, "disagree": 0, "too_close_to_tell": 1}, "mean_difference": -87.2, "mean_absolute_difference_as_percent_of_the_mean_size": 13.5, "mean_absolute_difference_in_changes_between_members_as_percent_of_their_mean_size": 5.2}, "LDA against r²SCAN+rVV10": {"on_each_member's_sign": {"agree": 6, "disagree": 0}, "on_each_pair's_order": {"agree": 13, "disagree": 1, "too_close_to_tell": 1}, "mean_difference": -30.8, "mean_absolute_difference_as_percent_of_the_mean_size": 4.8, "mean_absolute_difference_in_changes_between_members_as_percent_of_their_mean_size": 38.2}, "one-shot HSE06 against r²SCAN+rVV10": {"on_each_member's_sign": {"agree": 6, "disagree": 0}, "on_each_pair's_order": {"agree": 12, "disagree": 0, "too_close_to_tell": 3}, "mean_difference": -79.1, "mean_absolute_difference_as_percent_of_the_mean_size": 12.2, "mean_absolute_difference_in_changes_between_members_as_percent_of_their_mean_size": 14.3}, "HSE06 against r²SCAN+rVV10": {"on_each_member's_sign": {"agree": 6, "disagree": 0}, "on_each_pair's_order": {"agree": 12, "disagree": 0, "too_close_to_tell": 3}, "mean_difference": -79.5, "mean_absolute_difference_as_percent_of_the_mean_size": 12.3, "mean_absolute_difference_in_changes_between_members_as_percent_of_their_mean_size": 14.8}}}, {"quantity": "the film's gap, in eV", "methods_and_checks": ["Single points, in VASP unless another code is named, on r²SCAN+rVV10 structures that the learned potential PET-MAD searched, at 0 K with static nuclei. One-shot HSE06 is HSE06's energy and levels on r²SCAN+rVV10's orbitals, without self-consistency. The crystals' ionisation energies in HSE06, one-shot or self-consistent, against 9 from photoemission on oxides and GaN: 7% off on average (our mark is 10%), and 3 are too large in size; the changes between them are 71% off (mark 50%), and 24 of 27 go the right way. This missed our marks. A search with twice the effort, from another seed, found a lower form, by over 0.02 J/m², in 0 of 40 bare films that keep their phase. The largest gain was 0.00 J/m², or 0% of their mean surface energy. The records give the forms so found, but a film with no such start may have missed as much. One-shot gaps are wider than self-consistent ones by 10% in TiO2, 32% in CeO2, and within 5% of them in our other compounds that had both."], "members": [{"member": "at -3% biaxial strain", "note": "It has left its phase, as it was cut.", "r²SCAN+rVV10": 3.39, "one-shot HSE06": 4.6, "HSE06": 4.48}, {"member": "at -1.5% biaxial strain", "note": "A film that we count as having left this phase is 0.17 J/m² lower in r²SCAN+rVV10. Its faces have over 11 μC/cm² of uncancelled charge. Any faces with which it leaves its phase are passed over, so its faces needn't be those that it has at other thicknesses.", "r²SCAN+rVV10": 2.62, "one-shot HSE06": 3.8, "HSE06": 3.61}, {"member": "at its crystal's own lattice", "note": "A film that we count as having left this phase is 0.24 J/m² lower in r²SCAN+rVV10. Its faces have over 11 μC/cm² of uncancelled charge. Any faces with which it leaves its phase are passed over, so its faces needn't be those that it has at other thicknesses.", "r²SCAN+rVV10": 2.65, "one-shot HSE06": 3.84, "HSE06": 3.6}, {"member": "at +1.5% biaxial strain", "note": "A film that we count as having left this phase is 0.24 J/m² lower in r²SCAN+rVV10. Its faces have over 11 μC/cm² of uncancelled charge. Any faces with which it leaves its phase are passed over, so its faces needn't be those that it has at other thicknesses.", "r²SCAN+rVV10": 2.9, "one-shot HSE06": 4.09, "HSE06": 3.88}, {"member": "at +3% biaxial strain", "note": "A film that we count as having left this phase is 0.12 J/m² lower in r²SCAN+rVV10. Its faces have over 11 μC/cm² of uncancelled charge. Any faces with which it leaves its phase are passed over, so its faces needn't be those that it has at other thicknesses. It may be partway to the tetragonal (P4₂/nmc) phase, whose crystal, turned and evenly strained, fits its middle better than its own does: the atoms are a root-mean-square 0.27 Å off, against 0.38.", "r²SCAN+rVV10": 3.53, "one-shot HSE06": 4.71, "HSE06": 4.52}, {"member": "with its lattice free", "note": "It has left its phase, as it was cut, and its middle fits the polar orthorhombic (Pca2₁) crystal.", "r²SCAN+rVV10": 4.04, "one-shot HSE06": 5.23, "HSE06": 5.12}], "agreement": {"margin": 0.05, "all methods": {"on_each_member's_sign": {"agree": 6, "disagree": 0}, "on_each_pair's_order": {"agree": 13, "disagree": 0, "too_close_to_tell": 2}}, "one-shot HSE06 against r²SCAN+rVV10": {"on_each_member's_sign": {"agree": 6, "disagree": 0}, "on_each_pair's_order": {"agree": 14, "disagree": 0, "too_close_to_tell": 1}, "mean_difference": 1.19, "mean_absolute_difference_as_percent_of_the_mean_size": 37.3, "mean_absolute_difference_in_changes_between_members_as_percent_of_their_mean_size": 1.8}, "HSE06 against r²SCAN+rVV10": {"on_each_member's_sign": {"agree": 6, "disagree": 0}, "on_each_pair's_order": {"agree": 13, "disagree": 0, "too_close_to_tell": 2}, "mean_difference": 1.01, "mean_absolute_difference_as_percent_of_the_mean_size": 31.8, "mean_absolute_difference_in_changes_between_members_as_percent_of_their_mean_size": 9.8}}}, {"quantity": "the vacuum's level beside the polarisation's negative face, over that beside its positive one, in eV", "methods_and_checks": ["Single points, in VASP unless another code is named, on r²SCAN+rVV10 structures that the learned potential PET-MAD searched, at 0 K with static nuclei. One-shot HSE06 is HSE06's energy and levels on r²SCAN+rVV10's orbitals, without self-consistency. It hasn't been checked against measurements. A search with twice the effort, from another seed, found a lower form, by over 0.02 J/m², in 0 of 40 bare films that keep their phase. The largest gain was 0.00 J/m², or 0% of their mean surface energy. The records give the forms so found, but a film with no such start may have missed as much."], "members": [{"member": "at -3% biaxial strain", "note": "It has left its phase, as it was cut.", "r²SCAN+rVV10": 0.0, "r²SCAN": 0.0, "PBEsol": 0.0, "LDA": 0.0}, {"member": "at -1.5% biaxial strain", "note": "A film that we count as having left this phase is 0.17 J/m² lower in r²SCAN+rVV10. Its faces have over 11 μC/cm² of uncancelled charge. Any faces with which it leaves its phase are passed over, so its faces needn't be those that it has at other thicknesses.", "r²SCAN+rVV10": 2.02, "r²SCAN": 2.02, "PBEsol": 1.85, "LDA": 1.86}, {"member": "at its crystal's own lattice", "note": "A film that we count as having left this phase is 0.24 J/m² lower in r²SCAN+rVV10. Its faces have over 11 μC/cm² of uncancelled charge. Any faces with which it leaves its phase are passed over, so its faces needn't be those that it has at other thicknesses.", "r²SCAN+rVV10": 1.68, "r²SCAN": 1.67, "PBEsol": 1.52, "LDA": 1.53}, {"member": "at +1.5% biaxial strain", "note": "A film that we count as having left this phase is 0.24 J/m² lower in r²SCAN+rVV10. Its faces have over 11 μC/cm² of uncancelled charge. Any faces with which it leaves its phase are passed over, so its faces needn't be those that it has at other thicknesses.", "r²SCAN+rVV10": 1.18, "r²SCAN": 1.18, "PBEsol": 1.06, "LDA": 1.07}, {"member": "at +3% biaxial strain", "note": "A film that we count as having left this phase is 0.12 J/m² lower in r²SCAN+rVV10. Its faces have over 11 μC/cm² of uncancelled charge. Any faces with which it leaves its phase are passed over, so its faces needn't be those that it has at other thicknesses. It may be partway to the tetragonal (P4₂/nmc) phase, whose crystal, turned and evenly strained, fits its middle better than its own does: the atoms are a root-mean-square 0.27 Å off, against 0.38.", "r²SCAN+rVV10": 0.89, "r²SCAN": 0.9, "PBEsol": 0.8, "LDA": 0.8}, {"member": "with its lattice free", "note": "It has left its phase, as it was cut, and its middle fits the polar orthorhombic (Pca2₁) crystal.", "r²SCAN+rVV10": 0.0, "r²SCAN": 0.0, "PBEsol": 0.01, "LDA": 0.01}], "agreement": {"margin": 0.05, "all methods": {"on_each_member's_sign": {"agree": 4, "disagree": 0, "too_close_to_tell": 2}, "on_each_pair's_order": {"agree": 14, "disagree": 0, "too_close_to_tell": 1}}, "r²SCAN against r²SCAN+rVV10": {"on_each_member's_sign": {"agree": 4, "disagree": 0, "too_close_to_tell": 2}, "on_each_pair's_order": {"agree": 14, "disagree": 0, "too_close_to_tell": 1}, "mean_difference": 0.0, "mean_absolute_difference_as_percent_of_the_mean_size": 0.3, "mean_absolute_difference_in_changes_between_members_as_percent_of_their_mean_size": 0.6}, "PBEsol against r²SCAN+rVV10": {"on_each_member's_sign": {"agree": 4, "disagree": 0, "too_close_to_tell": 2}, "on_each_pair's_order": {"agree": 14, "disagree": 0, "too_close_to_tell": 1}, "mean_difference": -0.0883, "mean_absolute_difference_as_percent_of_the_mean_size": 9.5, "mean_absolute_difference_in_changes_between_members_as_percent_of_their_mean_size": 9.1}, "LDA against r²SCAN+rVV10": {"on_each_member's_sign": {"agree": 4, "disagree": 0, "too_close_to_tell": 2}, "on_each_pair's_order": {"agree": 14, "disagree": 0, "too_close_to_tell": 1}, "mean_difference": -0.0833, "mean_absolute_difference_as_percent_of_the_mean_size": 9.0, "mean_absolute_difference_in_changes_between_members_as_percent_of_their_mean_size": 8.6}}}, {"quantity": "the polar shift in the film's middle, as a percentage of the crystal's", "methods_and_checks": ["Single points, in VASP unless another code is named, on r²SCAN+rVV10 structures that the learned potential PET-MAD searched, at 0 K with static nuclei. One-shot HSE06 is HSE06's energy and levels on r²SCAN+rVV10's orbitals, without self-consistency. It hasn't been checked against measurements. A search with twice the effort, from another seed, found a lower form, by over 0.02 J/m², in 0 of 40 bare films that keep their phase. The largest gain was 0.00 J/m², or 0% of their mean surface energy. The records give the forms so found, but a film with no such start may have missed as much."], "members": [{"member": "at -3% biaxial strain", "note": "It has left its phase, as it was cut."}, {"member": "at -1.5% biaxial strain", "note": "A film that we count as having left this phase is 0.17 J/m² lower in r²SCAN+rVV10. Its faces have over 11 μC/cm² of uncancelled charge. Any faces with which it leaves its phase are passed over, so its faces needn't be those that it has at other thicknesses.", "r²SCAN+rVV10": 51.0}, {"member": "at its crystal's own lattice", "note": "A film that we count as having left this phase is 0.24 J/m² lower in r²SCAN+rVV10. Its faces have over 11 μC/cm² of uncancelled charge. Any faces with which it leaves its phase are passed over, so its faces needn't be those that it has at other thicknesses.", "r²SCAN+rVV10": 60.0}, {"member": "at +1.5% biaxial strain", "note": "A film that we count as having left this phase is 0.24 J/m² lower in r²SCAN+rVV10. Its faces have over 11 μC/cm² of uncancelled charge. Any faces with which it leaves its phase are passed over, so its faces needn't be those that it has at other thicknesses.", "r²SCAN+rVV10": 51.0}, {"member": "at +3% biaxial strain", "note": "A film that we count as having left this phase is 0.12 J/m² lower in r²SCAN+rVV10. Its faces have over 11 μC/cm² of uncancelled charge. Any faces with which it leaves its phase are passed over, so its faces needn't be those that it has at other thicknesses. It may be partway to the tetragonal (P4₂/nmc) phase, whose crystal, turned and evenly strained, fits its middle better than its own does: the atoms are a root-mean-square 0.27 Å off, against 0.38.", "r²SCAN+rVV10": 23.0}, {"member": "with its lattice free", "note": "It has left its phase, as it was cut, and its middle fits the polar orthorhombic (Pca2₁) crystal."}]}]}